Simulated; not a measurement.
{"step": "SiH(CH3)3* → Si(CH3)3* + H*", "covered_by": "CH3*, 8 in the cell, or 7.8 a nm²", "face": "Ir(111)", "about": "Part of a network of reactions for the thermal atomic layer deposition of Ir on itself. The slab was cut from the crystal at rev-vdW-DF2's lattice (a = 3.859 Å), and is 11.1 Å thick, with its lowest 67% of atoms held. In rev-vdW-DF2's tests of this slab with Cl, CO and an adatom, a finer k-mesh than the energies' moved an energy of adsorption by up to 0.02 eV (1.0%), a wider cell (where the site was the same) by 0.05 eV (2.3%), and more held layers by 0.06 eV (2.9%), where the percentages are of those energies' mean size.", "method": "Plane-wave PAW DFT in our DFT code. rev-vdW-DF2 made the structures and vibrations, from starts that learned potentials proposed, and r²SCAN+rVV10, optB88-vdW and RPBE are single points on those structures. optB88-vdW is close kin to rev-vdW-DF2, so their agreement shows little. RPBE has no dispersion, so it binds large fragments too weakly, to the slab and to each other. A star marks what is adsorbed. Energies are electronic, with no zero-point energy unless they say so. PET-MAD ran with D3 dispersion. The slab is Ir96, with its lowest 64 atoms held, in a cell of 1.03 nm² by 30 Å, with a dipole correction. Its k-mesh is 2×2 shifted for structures and 3×3 shifted for energies, which are extrapolated from a Gaussian smearing of 0.2 eV. Each energy had a search for lower electronic states. rev-vdW-DF2's also tested for a magnet, and the other methods have spin only where it found one. In a bond or a structure the slab's atoms are marked (s) and the layer's (l), and z is from the slab's highest atom under the layer alone. Atoms count as bonded within 1.22 times the sum of their covalent radii plus 0.1 Å, and hollows of different stacking aren't told apart. Wavenumbers are with the slab held still, so by the reduced mass the stretch of a bond to one of its atoms is too low, by up to about half where that atom is much the lighter. The layer is held still too, so the stretch of a heavy atom's bond to one of its light atoms can be several times too low. The layer's copies are spectators, and whatever the equation names is added to them. Every structure has that same count, which stay whole on the slab but are arranged anew, and its energy is taken against the layer alone, as its own search arranged it, which needn't be the lowest way. What is added can squeeze the spectators into the rest of a small cell, which can cost more than on a wide face at this coverage. Only a metal atom that is added, bare or in a complex, may bond to spectators, and not if one of its ligands is their like. Any other bond to one counts as another species, and so as another step. Whether such a layer would form, or last at a process's temperature, isn't tested here. Each reactant and product is at its lowest found, in a cell of its own with the whole layer. But SiH(CH3)3* was sought by landing the free molecule, so a lower form may lie behind a barrier. A path may pass through such a form, and the values still count from the given one.", "the_layer_alone_in_rev-vdW-DF2": {"copies_by_their_bonds": {"C to 1 Ir": 8}}, "search": "The learned potential PET-MAD began 18 scans and 40 guesses with the bonds half made, tried tops in 112 further arrangements of the spectators, and refined the lowest. DFT tried 3 of its lowest paths, and a lower one may exist. Moves between sites, of the spectators too, are taken to be faster than the step.", "known_errors": ["Against 15 barriers of small molecules on Ru, Rh, Ir and NiAl, derived from measurements (three are those of functionals that match molecular beams, one of them RPBE), the mean absolute error was 0.41 eV (46% of the mean size) in rev-vdW-DF2, 0.50 (55%) in r²SCAN+rVV10, 0.35 (39%) in optB88-vdW and 0.16 (18%) in RPBE. On average rev-vdW-DF2 put the 7 from the gas 0.56 eV (77%) too low, the 5 splittings on the surface 0.29 eV (31%) too low and the 3 recombinations 0.28 eV (22%) too high. In rev-vdW-DF2, 29 differences between them of over 0.2 eV (0.87 on average) were 58% off, and 86% had the right sign. So rev-vdW-DF2 missed our pass mark (0.2 eV and 25%, with differences under 50% off and 85% right in sign). RPBE met it. Trends between faces are barely tested. No measured case had a halogen, a precursor or a large ligand, or was on Mo or a silicide.", "That check is of clean faces. Among spectators only two values were checked, water's binding among O on Ru and CO's barrier to burning among O on Rh (with 0.44 of a layer, against the measured 0.5), and the mean absolute error was 0.18 eV (20% of the mean size) in rev-vdW-DF2, 0.33 (37%) in r²SCAN+rVV10, 0.18 (21%) in optB88-vdW and 0.27 (30%) in RPBE. These are too few for a pass.", "A lower arrangement may exist. A fragment that is no step's reactant has seldom had such a start.", "Of 161 random states and tops on covered faces, a search twice as long from another seed found one lower by over 0.1 eV for 29 (18%), by 1.12 eV at most, and only a higher one for 25. It found one for 1 of the 2 that had none.", "In 14 random cases with no spin in the narrower cells, VASP's r²SCAN+rVV10 gave the saddles' heights over their two ends within 0.008 eV of this program's on average (1.0% of their mean size), and 0.04 eV at worst."], "outcome": "The top is a saddle that was converged on DFT's forces, with a negative curvature along its mode. DFT relaxations from its two sides gave the structures before and after it. Those could stop at 0.05 eV/Å, so either may be a shelf and no true minimum.", "top_above_the_reactants_eV": {"covered": {"rev-vdW-DF2": 1.48, "r²SCAN+rVV10": 1.2, "optB88-vdW": 1.65, "RPBE": 2.98, "range": "1.78 eV, 97% of their mean size (0.45 eV without RPBE)"}}, "top_above_the_free_molecule_eV": {"covered": {"rev-vdW-DF2": 1.18, "r²SCAN+rVV10": 0.86, "optB88-vdW": 1.22, "RPBE": 3.15, "range": "2.29 eV, 143% of their mean size (0.36 eV without RPBE)", "signs": "agree"}}, "rates": {"about": "By transition-state theory, at kT/h over the highest in free energy of the top and the two sides, with no tunnelling, diffusion or count of equivalent paths. Where two fragments meet, a constant is per site, and is to be multiplied by both coverages. The adsorbate's atoms vibrate harmonically on a rigid slab, with imaginary modes and those under 50 cm⁻¹ raised to that, which understates the entropy of what is loosely bound. They leave out the layer's own vibrations and the entropy of its arrangements. The products apart have no energy here, so no rise to them is counted.", "°C": [200, 300, 400], "forward": {"rev-vdW-DF2_zero_point_change_to_the_top_eV": 0.02, "rev-vdW-DF2_prefactor_over_the_top_at_300_°C_per_s": "5.2e+09", "log10_rate_constant_per_s": {"rev-vdW-DF2": [-6.2, -3.5, -1.6], "r²SCAN+rVV10": [-3.2, -1.0, 0.5], "optB88-vdW": [-8.0, -5.0, -2.8], "RPBE": [-22.2, -16.7, -12.8], "range": [19.0, 15.7, 13.3], "range_without_RPBE": [4.8, 4.0, 3.3]}}, "from_the_gas": {"about": "Of an ideal gas that is trapped at every collision, and then either leaves or takes this step, on 15 sites a nm². It assumes a free way to where the path begins, which may be a ready hole in the layer, so the real chance may be orders of magnitude lower.", "collisions_per_site_and_s_at_10_Pa": [9400.0, 8500.0, 7900.0], "log10_chance_per_collision_if_the_way_in_is_free": {"rev-vdW-DF2": [-18.8, -16.4, -14.7], "r²SCAN+rVV10": [-15.3, -13.6, -12.3], "optB88-vdW": [-19.2, -16.7, -15.0], "RPBE": [-39.8, -33.8, -29.5], "range": [24.5, 20.2, 17.2], "range_without_RPBE": [3.9, 3.1, 2.7]}}}, "in_rev-vdW-DF2": {"apart": {"SiH(CH3)3*": "it lies clear of the slab", "H*": "H to 1 Ir"}, "along_the_path": {"before": {"eV_against_the_top_on_the_structures_mesh": -0.81, "parting_Si5–H6_Å": 1.51, "bonded": "it lies clear of the slab"}, "top": {"eV_against_the_top_on_the_structures_mesh": 0.0, "parting_Si5–H6_Å": 1.78, "bonded": "Si to 1 Ir; H to 1 Ir"}, "after": {"eV_against_the_top_on_the_structures_mesh": -0.18, "parting_Si5–H6_Å": 2.29, "bonded": "Si to 1 Ir; H to 2 Ir"}}, "at_the_top": {"bonds_to_the_slab_Å": {"Si5–Ir(s)": [2.81], "H6–Ir(s)": [1.65]}, "own_bonds_Å": {"C1–Si5": 1.9, "Si5–H6": 1.78, "Si5–C7": 1.87, "Si5–C11": 1.88}, "bader_charge_e": 0.19, "bader_charges_e": {"C1": -0.68, "Si5": 2.5, "C7": -0.72, "C11": -0.71}, "work_function_eV": {"the_layer_alone": 4.86, "with_it": 4.36}, "wavenumbers_cm-1": "109i 102 123 133 146 160 222 242 248 267 298 306 369 600 652 695 712 737 751 772 817 829 838 1226 1230 1242 1393 1398 1403 1407 1414 1418 1858 2926 2947 2953 3012 3016 3025 3045 3057 3073", "to_the_nearest_spectators_Å": ["H10–H(l) 1.74", "H3–H(l) 2.00", "H13–H(l) 2.03"], "structure_Å": "C1 0.00 0.00 4.13; H2 -0.31 1.05 4.12; H3 1.09 -0.05 3.99; H4 -0.22 -0.41 5.13; Si5 -0.96 -1.18 3.00; H6 -0.09 -0.66 1.54; C7 -0.18 -2.82 3.45; H8 -0.86 -3.42 4.08; H9 0.75 -2.66 4.01; H10 0.04 -3.41 2.55; C11 -2.75 -1.10 3.60; H12 -3.02 -2.06 4.06; H13 -3.47 -0.88 2.81; H14 -2.83 -0.31 4.37; Ir(s) -1.00 -0.97 0.20; H(l) 1.33 -4.56 2.42; H(l) 1.80 0.46 2.19; H(l) -5.12 -1.98 2.37"}}, "notes": ["The clean face's top is no saddle.", "In RPBE the reactant lies above the free molecule at this structure, so barriers and rates from that state mean little there."], "doubts": ["Some of these results are doubtful; see the notes after them."], "notes_on_the_results": {"doubts": ["On PET-MAD 38 of 112 starts of SiH(CH3)3* on the clean face broke up, so it may split as it lands. Its state is only the lowest that stayed whole."]}, "run_times": ["a search for a fragment's layers with the learned potential PET-MAD (152 atoms): 4,405 s on 16 vCPUs (AMD EPYC).", "anneals by molecular dynamics, and relaxations with a learned potential, and not DFT (128 atoms): 128 s on one shared H100.", "relaxations with a learned potential, and not DFT (128 atoms): 1 s on one shared H100.", "rev-vdW-DF2 relaxation of a slab in our DFT code, 5 runs (128 atoms): 72 to 241 s each on 16 vCPUs (AMD EPYC).", "rev-vdW-DF2 single point on a slab in our DFT code, with a search for lower electronic states, 4 runs (128 to 142 atoms): 64 to 1,229 s each on 16 vCPUs (AMD EPYC, Intel Xeon).", "a search for a fragment's poses with the learned potential PET-MAD (110 atoms): 873 s on 16 vCPUs (AMD EPYC).", "a search for a step's saddles with the learned potential PET-MAD, 2 runs (110 to 142 atoms): 4,601 to 6,231 s each on 16 vCPUs (AMD EPYC).", "a search for a fragment's poses among spectators with the learned potential PET-MAD (142 atoms): 606 s on 16 vCPUs (Intel Xeon).", "rev-vdW-DF2 search for a saddle and its ends in our DFT code, with the learned potential PET-MAD choosing the steps (142 atoms): 2,992 s on 16 vCPUs (Intel Xeon).", "r²SCAN+rVV10 single point on a slab in our DFT code, with a search for lower electronic states, 2 runs (128 to 142 atoms): 324 to 325 s each on 16 vCPUs (AMD EPYC).", "optB88-vdW single point on a slab in our DFT code, with a search for lower electronic states, 2 runs (128 to 142 atoms): 101 to 108 s each on 16 vCPUs (AMD EPYC, Intel Xeon).", "RPBE single point on a slab in our DFT code, with a search for lower electronic states, 2 runs (128 to 142 atoms): 74 to 209 s each on 16 vCPUs (AMD EPYC, Intel Xeon).", "rev-vdW-DF2 force constants of an adsorbate by finite differences in our DFT code, 3 runs (142 atoms): 701 to 1,657 s each on 16 vCPUs (AMD EPYC, Intel Xeon)."]}